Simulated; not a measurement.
{"formula": "SrFeNiP2", "space_group": "I-4m2", "property": "altermagnetism and spin splitting", "method": {"name": "r²SCAN", "program": "dft", "known_error": "Its classing of a given order agreed with a second analysis for all 137 antiferromagnets in our tests, so it is as sure as the calculated order and structure."}, "notes": ["In the calculated order, spins are opposed in all of the Fe–Fe pairs at 3.86 Å and in none at 5.46 Å. The real crystal's pattern can be another.", "The remaining notes are on the crystal's structure and ground state.", "r²SCAN can give a metal moments that are too large, or that the real one lacks, and can choose the wrong order."], "structure": {"cell": {"a": 3.858, "c": 11.53}, "sites": [["Sr", "2a", 0, 0, 0], ["Fe", "2c", 0, 0.5, 0.25], ["Ni", "2d", 0, 0.5, 0.75], ["P", "4e", 0, 0, 0.3496]], "relaxed_in": "r²SCAN", "starting_structure": "a calculated one from the Alexandria database"}, "values": {"is_altermagnet": false, "largest_spin_moment_within_a_sphere_μB": 2.26}, "ground_state": {"method": "r²SCAN", "program": "dft", "energy_above_hull_meV_per_atom": 0, "magnetic_order": "antiferromagnetic"}, "notes_on_the_results": {"notes": ["It isn't an altermagnet, since a translation takes one spin's atoms to the other's, which makes the two spins' bands the same at every k-point. None of the orders that were searched is one."]}}